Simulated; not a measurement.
{"formula": "SrNb6O16", "space_group": "Amm2", "property": "large polarons", "method": {"name": "r²SCAN, by Fröhlich's model and Feynman's solution of it, from the band masses, the Born charges and the vibrations at Γ", "program": "dft", "known_error": "In our tests on six simple semiconductors and halides, the electrons' coupling lay within 20% of the value that follows from measurements in five (listed by Devreese, arXiv:cond-mat/0004497) and was half of it in CuCl (whose measured phonon we took from memory), and holes, edges of d or f bands and compounds of Pb, Bi or Po weren't tested."}, "notes": ["The remaining notes are on the crystal's structure and ground state.", "The gap in r²SCAN is typically 20 to 30% too narrow, by our tests."], "caution": "Some of these results are doubtful; see the notes after them.", "structure": {"cell": {"a": 3.862, "b": 10.361, "c": 14.839}, "sites": [["Sr", "2a", 0, 0, -0.0005], ["Nb", "2b", 0.5, 0, 0.1914], ["Nb", "2b", 0.5, 0, 0.4051], ["Nb", "4e", 0.5, 0.1817, 0.8368], ["Nb", "4e", 0.5, 0.1868, 0.5837], ["O", "2a", 0, 0, 0.1747], ["O", "2a", 0, 0, 0.396], ["O", "2b", 0.5, 0, 0.5417], ["O", "2b", 0.5, 0, 0.8864], ["O", "4d", 0, 0.1716, 0.86], ["O", "4d", 0, 0.186, 0.5861], ["O", "4e", 0.5, 0.1242, 0.2879], ["O", "4e", 0.5, 0.1277, 0.0844], ["O", "4e", 0.5, 0.1483, 0.7145], ["O", "4e", 0.5, 0.1926, 0.4451]], "relaxed_in": "r²SCAN", "starting_structure": "a calculated one from the Materials Project"}, "values": {"electron_frohlich_coupling": null, "electron_polaron_binding_meV": null, "electron_polaron_mass_m_e": null, "hole_frohlich_coupling": null, "hole_polaron_binding_meV": null, "hole_polaron_mass_m_e": null, "mean_longitudinal_polar_phonon_meV": null}, "ground_state": {"method": "r²SCAN", "program": "dft", "energy_above_hull_meV_per_atom": 19, "magnetic_order": "none"}, "notes_on_the_results": {"notes": ["A vibration at Γ is imaginary, at 204i cm⁻¹, so the crystal would distort. That vibration's kinetic energy is 51% O and 48% Nb. The model can't be solved with that vibration. ε∞, which doesn't depend on the vibrations, is 5.73."]}, "run_times": {"this_property": ["r²SCAN DFPT Γ-point phonons, permittivity and Born charges with their ground state (23 atoms, 63 k-points, 128-point k-mesh for the field's response in a reduced basis): 10 min on 16 vCPUs (AMD EPYC).", "r²SCAN single point with band energies, 2 runs (23 atoms, 40 k-points): 11 s (bands at 56 k-points) and 50 s (bands at 99 k-points) on 16 vCPUs.", "r²SCAN single point with band energies, 4 runs (23 atoms, 40 k-points): from 20 s (bands at 1 k-point) to 31 s (bands at 15 k-points) on 4 vCPUs (AMD EPYC), summing to 1.8 min.", "Together these used 3.1 vCPU-hours."]}}